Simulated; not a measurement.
{"material": "amorphous Si₀.₆Ho₀.₄O₁.₈ on 4H-SiC", "family": "amorphous insulators on GaN and silicon carbide", "design": {"channel": "4H-SiC", "host": "Si", "guest": "Ho", "share": 0.4, "nitrogen": 0}, "what": "one periodic stack of amorphous Si₀.₆Ho₀.₄O₁.₈ and 4H-SiC(0001), with two interfaces", "formula": "Ho14C120H24O75Si141", "method": "Quenched from the melt with the learned potential PET-MAD, and partly relaxed in r²SCAN (our DFT code) with the channel's inner planes held. The barriers use this stack's line-up, HSE06 edges for the channel, and dielectric-dependent PBE0 edges for the vibrating glass. The channel is two mirrored halves, whose backs are capped with hydrogen and face each other across a gap.", "check_against_measurements": {"summary": "Barriers for holes were compared with 18 photoemission values from three groups, mostly of simple oxides on GaN. A change of insulator within one group's values was 0.63 eV off, against 1.03 eV for predicting no change, but among the metal oxides alone it was hardly better than predicting no change. Barriers for electrons failed the same check (1.6 eV off, no better than no change), and oxynitrides, the interface's own dipole and the other properties are unchecked.", "properties": {"barrier for holes": {"bar": "missed, with an error in a change of 0.63 eV, where 0.5 was allowed and predicting no change gives 1.03", "least_change_taken_as_resolved": "0.65 eV"}}, "failed": {"barrier for electrons": "an error in a change of 1.63 eV, against a bar of 0.50 and 1.60 for predicting no change"}}, "known_limit": "Against 12 measured cases on GaN and SiC, ten of this method's conduction edges were within about 0.8 eV, as often high as low. MgO's was about 3 eV too low, and that of an oxide of Al and Ti 1.5 eV too high. So a change in the barrier for electrons between insulators was no better than predicting none. Where our DFT code holds a lanthanide's 4f shell in the core, it uses pslibrary's PAW files with an added f projector. That projector was set by agreement with VASP, so a repeat in VASP isn't wholly independent.", "caveats": ["The learned potential treated Ho as Y. DFT has Ho with its 4f shell in the core, so the edges leave out any 4f levels.", "By our own rule, a cell is partly crystallised if its cations' strongest Bragg peak is over half a perfect crystal's. Glassy ones have 0.15 to 0.4 of it, and some lie between.", "The hybrid's gaps of these glasses can miss those of real films by about 2 eV either way. Silica's is 9.9 eV against a measured 8.9 (Afanas'ev and Stesmans, 2000), and MgO's barriers on GaN are 2.3 eV for holes and 0.1 for electrons, against a measured 1.2 and 2.8 (Supardan and colleagues, 2019)."], "against_photoemission": "This very pair wasn't compared. In the check's SiO₂ on 4H-SiC, the insulator's conduction edge over the channel's valence edge is 0.13 eV above one group's measured value, and the barrier for holes is 0.88 eV above one group's measured value. This design may miss by another amount.", "quench_ps": 13.8, "partly_crystallised": false, "strongest_bragg_peak_of_the_cations": 0.283, "barriers_ev": {"electrons": 1.706, "holes": 2.871}, "r2scan_gap_at_one_k_point_ev": 2.975, "largest_force_left_ev_angstrom": 0.071, "structure_from_learned_potential": {"lattice_angstrom": [[9.228, 5.328, 0.0], [-9.228, 5.328, 0.0], [0.0, 0.0, 45.346]], "sites_fractional": [["Si", 0.0006, 0.5023, 0.6036], ["Si", 0.1716, 0.8395, 0.6038], ["Si", 0.0022, 0.0025, 0.6037], ["Si", 0.1697, 0.3359, 0.6044], ["Si", 0.3344, 0.6696, 0.607], ["Si", 0.3351, 0.1665, 0.6003], ["Si", 0.4998, 0.4977, 0.6067], ["Si", 0.6612, 0.8283, 0.6058], ["Si", 0.5012, 0.0036, 0.6028], ["Si", 0.6696, 0.3338, 0.6032], ["Si", 0.8316, 0.6659, 0.6038], ["Si", 0.839, 0.1626, 0.6065], ["C", 0.1676, 0.669, 0.5915], ["C", 0.3345, 0.9998, 0.5881], ["C", 0.1675, 0.168, 0.5893], ["C", 0.3364, 0.5041, 0.5915], ["C", 0.4986, 0.8345, 0.591], ["C", 0.5033, 0.3344, 0.59], ["C", 0.6657, 0.6647, 0.5912], ["C", 0.8322, 0.9966, 0.5909], ["C", 0.673, 0.1676, 0.5915], ["C", 0.8348, 0.5015, 0.5896], ["C", 0.0011, 0.8337, 0.5915], ["C", 0.9999, 0.3339, 0.5916], ["Si", 0.1672, 0.667, 0.5491], ["Si", 0.3333, 0.9993, 0.5476], ["Si", 0.1664, 0.167, 0.5482], ["Si", 0.3343, 0.5014, 0.5496], ["Si", 0.4995, 0.8329, 0.5492], ["Si", 0.5009, 0.3343, 0.5485], ["Si", 0.666, 0.6661, 0.5493], ["Si", 0.8326, 0.9994, 0.5492], ["Si", 0.6684, 0.1667, 0.5491], ["Si", 0.8335, 0.5003, 0.5483], ["Si", 1.0, 0.8333, 0.5489], ["Si", 0.9995, 0.3332, 0.5492], ["C", 0.1667, 0.5, 0.535], ["C", 0.3333, 0.8333, 0.535], ["C", 0.1667, 1.0, 0.535], ["C", 0.3333, 0.3333, 0.535], ["C", 0.5, 0.6667, 0.535], ["C", 0.5, 0.1667, 0.535], ["C", 0.6667, 0.5, 0.535], ["C", 0.8333, 0.8333, 0.535], ["C", 0.6667, 1.0, 0.535], ["C", 0.8333, 0.3333, 0.535], ["C", 0.0, 0.6667, 0.535], ["C", 0.0, 0.1667, 0.535], ["Si", 0.1667, 0.5, 0.4933], ["Si", 0.3333, 0.8333, 0.4933], ["Si", 0.1667, 1.0, 0.4933], ["Si", 0.3333, 0.3333, 0.4933], ["Si", 0.5, 0.6667, 0.4933], ["Si", 0.5, 0.1667, 0.4933], ["Si", 0.6667, 0.5, 0.4933], ["Si", 0.8333, 0.8333, 0.4933], ["Si", 0.6667, 1.0, 0.4933], ["Si", 0.8333, 0.3333, 0.4933], ["Si", 0.0, 0.6667, 0.4933], ["Si", 0.0, 0.1667, 0.4933], ["C", 0.1667, 0.6667, 0.4794], ["C", 0.3333, 0.0, 0.4794], ["C", 0.1667, 0.1667, 0.4794], ["C", 0.3333, 0.5, 0.4794], ["C", 0.5, 0.8333, 0.4794], ["C", 0.5, 0.3333, 0.4794], ["C", 0.6667, 0.6667, 0.4794], ["C", 0.8333, 0.0, 0.4794], ["C", 0.6667, 0.1667, 0.4794], ["C", 0.8333, 0.5, 0.4794], ["C", 0.0, 0.8333, 0.4794], ["C", 0.0, 0.3333, 0.4794], ["Si", 0.1667, 0.6667, 0.4377], ["Si", 0.3333, 0.0, 0.4377], ["Si", 0.1667, 0.1667, 0.4377], ["Si", 0.3333, 0.5, 0.4377], ["Si", 0.5, 0.8333, 0.4377], ["Si", 0.5, 0.3333, 0.4377], ["Si", 0.6667, 0.6667, 0.4377], ["Si", 0.8333, 0.0, 0.4377], ["Si", 0.6667, 0.1667, 0.4377], ["Si", 0.8333, 0.5, 0.4377], ["Si", 0.0, 0.8333, 0.4377], ["Si", 0.0, 0.3333, 0.4377], ["C", 1.0, 0.5, 0.424], ["C", 0.1667, 0.8333, 0.424], ["C", 0.0, 0.0, 0.424], ["C", 0.1667, 0.3333, 0.424], ["C", 0.3333, 0.6667, 0.424], ["C", 0.3333, 0.1667, 0.424], ["C", 0.5, 0.5, 0.424], ["C", 0.6667, 0.8333, 0.424], ["C", 0.5, 1.0, 0.424], ["C", 0.6667, 0.3333, 0.424], ["C", 0.8333, 0.6667, 0.424], ["C", 0.8333, 0.1667, 0.424], ["Si", 1.0, 0.5, 0.3822], ["Si", 0.1667, 0.8333, 0.3822], ["Si", 0.0, 0.0, 0.3822], ["Si", 0.1667, 0.3333, 0.3822], ["Si", 0.3333, 0.6667, 0.3822], ["Si", 0.3333, 0.1667, 0.3822], ["Si", 0.5, 0.5, 0.3822], ["Si", 0.6667, 0.8333, 0.3822], ["Si", 0.5, 1.0, 0.3822], ["Si", 0.6667, 0.3333, 0.3822], ["Si", 0.8333, 0.6667, 0.3822], ["Si", 0.8333, 0.1667, 0.3822], ["C", 0.1667, 0.6667, 0.3683], ["C", 0.3333, 0.0, 0.3683], ["C", 0.1667, 0.1667, 0.3683], ["C", 0.3333, 0.5, 0.3683], ["C", 0.5, 0.8333, 0.3683], ["C", 0.5, 0.3333, 0.3683], ["C", 0.6667, 0.6667, 0.3683], ["C", 0.8333, 0.0, 0.3683], ["C", 0.6667, 0.1667, 0.3683], ["C", 0.8333, 0.5, 0.3683], ["C", 0.0, 0.8333, 0.3683], ["C", 0.0, 0.3333, 0.3683], ["H", 0.1667, 0.6667, 0.3447], ["H", 0.3333, 0.0, 0.3447], ["H", 0.1667, 0.1667, 0.3447], ["H", 0.3333, 0.5, 0.3447], ["H", 0.5, 0.8333, 0.3447], ["H", 0.5, 0.3333, 0.3447], ["H", 0.6667, 0.6667, 0.3447], ["H", 0.8333, 0.0, 0.3447], ["H", 0.6667, 0.1667, 0.3447], ["H", 0.8333, 0.5, 0.3447], ["H", 0.0, 0.8333, 0.3447], ["H", 0.0, 0.3333, 0.3447], ["Si", 0.9976, 0.5037, 0.001], ["Si", 0.1668, 0.8365, 0.0018], ["Si", 0.9993, 0.0035, 0.0017], ["Si", 0.1609, 0.3328, 0.9981], ["Si", 0.3317, 0.6686, 0.9983], ["Si", 0.3314, 0.1699, 0.9985], ["Si", 0.5007, 0.5052, 0.9985], ["Si", 0.6643, 0.8376, 0.9987], ["Si", 0.4972, 0.003, 0.9976], ["Si", 0.6624, 0.335, 0.0007], ["Si", 0.8301, 0.6707, 0.002], ["Si", 0.831, 0.1734, 0.0007], ["C", 0.1653, 0.6685, 0.0135], ["C", 0.3323, 0.0033, 0.0136], ["C", 0.1651, 0.1699, 0.0134], ["C", 0.3303, 0.4997, 0.0125], ["C", 0.4979, 0.8363, 0.0126], ["C", 0.4984, 0.3368, 0.0131], ["C", 0.6649, 0.6711, 0.0139], ["C", 0.8321, 0.0054, 0.013], ["C", 0.6637, 0.1689, 0.0138], ["C", 0.8299, 0.5026, 0.0141], ["C", 0.9985, 0.8357, 0.0153], ["C", 0.9988, 0.337, 0.014], ["Si", 0.1669, 0.6669, 0.0555], ["Si", 0.3336, 0.0008, 0.0552], ["Si", 0.1669, 0.1677, 0.0553], ["Si", 0.3328, 0.4997, 0.0546], ["Si", 0.4994, 0.8338, 0.0546], ["Si", 0.4996, 0.3339, 0.0551], ["Si", 0.6658, 0.6672, 0.0555], ["Si", 0.8328, 0.001, 0.0554], ["Si", 0.6657, 0.1666, 0.0554], ["Si", 0.8325, 0.5002, 0.0559], ["Si", 0.9999, 0.8338, 0.0564], ["Si", 0.0003, 0.334, 0.0556], ["C", 0.1667, 0.5, 0.0693], ["C", 0.3333, 0.8333, 0.0693], ["C", 0.1667, 1.0, 0.0693], ["C", 0.3333, 0.3333, 0.0693], ["C", 0.5, 0.6667, 0.0693], ["C", 0.5, 0.1667, 0.0693], ["C", 0.6667, 0.5, 0.0693], ["C", 0.8333, 0.8333, 0.0693], ["C", 0.6667, 1.0, 0.0693], ["C", 0.8333, 0.3333, 0.0693], ["C", 0.0, 0.6667, 0.0693], ["C", 0.0, 0.1667, 0.0693], ["Si", 0.1667, 0.5, 0.1111], ["Si", 0.3333, 0.8333, 0.1111], ["Si", 0.1667, 1.0, 0.1111], ["Si", 0.3333, 0.3333, 0.1111], ["Si", 0.5, 0.6667, 0.1111], ["Si", 0.5, 0.1667, 0.1111], ["Si", 0.6667, 0.5, 0.1111], ["Si", 0.8333, 0.8333, 0.1111], ["Si", 0.6667, 1.0, 0.1111], ["Si", 0.8333, 0.3333, 0.1111], ["Si", 0.0, 0.6667, 0.1111], ["Si", 0.0, 0.1667, 0.1111], ["C", 0.1667, 0.6667, 0.125], ["C", 0.3333, 0.0, 0.125], ["C", 0.1667, 0.1667, 0.125], ["C", 0.3333, 0.5, 0.125], ["C", 0.5, 0.8333, 0.125], ["C", 0.5, 0.3333, 0.125], ["C", 0.6667, 0.6667, 0.125], ["C", 0.8333, 0.0, 0.125], ["C", 0.6667, 0.1667, 0.125], ["C", 0.8333, 0.5, 0.125], ["C", 0.0, 0.8333, 0.125], ["C", 0.0, 0.3333, 0.125], ["Si", 0.1667, 0.6667, 0.1666], ["Si", 0.3333, 0.0, 0.1666], ["Si", 0.1667, 0.1667, 0.1666], ["Si", 0.3333, 0.5, 0.1666], ["Si", 0.5, 0.8333, 0.1666], ["Si", 0.5, 0.3333, 0.1666], ["Si", 0.6667, 0.6667, 0.1666], ["Si", 0.8333, 0.0, 0.1666], ["Si", 0.6667, 0.1667, 0.1666], ["Si", 0.8333, 0.5, 0.1666], ["Si", 0.0, 0.8333, 0.1666], ["Si", 0.0, 0.3333, 0.1666], ["C", 1.0, 0.5, 0.1803], ["C", 0.1667, 0.8333, 0.1803], ["C", 0.0, 0.0, 0.1803], ["C", 0.1667, 0.3333, 0.1803], ["C", 0.3333, 0.6667, 0.1803], ["C", 0.3333, 0.1667, 0.1803], ["C", 0.5, 0.5, 0.1803], ["C", 0.6667, 0.8333, 0.1803], ["C", 0.5, 1.0, 0.1803], ["C", 0.6667, 0.3333, 0.1803], ["C", 0.8333, 0.6667, 0.1803], ["C", 0.8333, 0.1667, 0.1803], ["Si", 1.0, 0.5, 0.2221], ["Si", 0.1667, 0.8333, 0.2221], ["Si", 0.0, 0.0, 0.2221], ["Si", 0.1667, 0.3333, 0.2221], ["Si", 0.3333, 0.6667, 0.2221], ["Si", 0.3333, 0.1667, 0.2221], ["Si", 0.5, 0.5, 0.2221], ["Si", 0.6667, 0.8333, 0.2221], ["Si", 0.5, 1.0, 0.2221], ["Si", 0.6667, 0.3333, 0.2221], ["Si", 0.8333, 0.6667, 0.2221], ["Si", 0.8333, 0.1667, 0.2221], ["C", 0.1667, 0.6667, 0.236], ["C", 0.3333, 0.0, 0.236], ["C", 0.1667, 0.1667, 0.236], ["C", 0.3333, 0.5, 0.236], ["C", 0.5, 0.8333, 0.236], ["C", 0.5, 0.3333, 0.236], ["C", 0.6667, 0.6667, 0.236], ["C", 0.8333, 0.0, 0.236], ["C", 0.6667, 0.1667, 0.236], ["C", 0.8333, 0.5, 0.236], ["C", 0.0, 0.8333, 0.236], ["C", 0.0, 0.3333, 0.236], ["H", 0.1667, 0.6667, 0.2596], ["H", 0.3333, 0.0, 0.2596], ["H", 0.1667, 0.1667, 0.2596], ["H", 0.3333, 0.5, 0.2596], ["H", 0.5, 0.8333, 0.2596], ["H", 0.5, 0.3333, 0.2596], ["H", 0.6667, 0.6667, 0.2596], ["H", 0.8333, 0.0, 0.2596], ["H", 0.6667, 0.1667, 0.2596], ["H", 0.8333, 0.5, 0.2596], ["H", 0.0, 0.8333, 0.2596], ["H", 0.0, 0.3333, 0.2596], ["O", 0.3618, 0.9123, 0.6827], ["Ho", 0.7368, 0.3558, 0.8612], ["O", 0.9987, 0.9828, 0.9651], ["O", 0.6786, 0.3371, 0.9633], ["O", 0.139, 0.7574, 0.8135], ["O", 0.3223, 0.6791, 0.6428], ["Si", 0.5208, 0.0401, 0.8556], ["O", 0.1931, 0.3405, 0.8007], ["O", 0.2554, 0.9735, 0.9054], ["O", 0.8436, 0.3359, 0.9163], ["Ho", 0.3868, 0.2997, 0.8196], ["O", 0.1399, 0.8585, 0.7097], ["O", 0.8279, 0.6433, 0.6409], ["Si", 0.308, 0.7724, 0.8239], ["O", 0.1665, 0.3686, 0.8967], ["O", 0.1434, 0.3232, 0.9617], ["O", 0.0163, 0.9276, 0.8099], ["O", 0.6374, 0.6582, 0.79], ["O", 0.4073, 0.3533, 0.7733], ["Si", 0.1499, 0.9126, 0.7983], ["Si", 0.9281, 0.0675, 0.663], ["O", 0.3622, 0.9011, 0.8485], ["Si", 0.7186, 0.6002, 0.8108], ["Si", 0.0247, 0.8452, 0.7359], ["Ho", 0.3121, 0.3145, 0.669], ["O", 0.8562, 0.146, 0.6429], ["O", 0.3461, 0.7125, 0.7113], ["Ho", 0.1156, 0.3893, 0.8415], ["O", 0.9735, 0.8311, 0.9194], ["O", 0.1447, 0.8334, 0.9652], ["O", 0.2576, 0.615, 0.8354], ["O", 0.5173, 0.6103, 0.9041], ["O", 0.0067, 0.0097, 0.64], ["Si", 0.7904, 0.0369, 0.8692], ["O", 0.7143, 0.2508, 0.7486], ["O", 0.0295, 0.5222, 0.776], ["O", 0.8158, 0.9324, 0.6825], ["O", 0.322, 0.6604, 0.9629], ["Ho", 0.555, 0.8575, 0.6819], ["O", 0.7933, 0.7114, 0.8391], ["O", 0.6535, 0.0664, 0.7018], ["O", 0.4938, 0.4777, 0.642], ["O", 0.3348, 0.177, 0.9633], ["O", 0.1137, 0.8588, 0.7649], ["Ho", 0.512, 0.0725, 0.7807], ["Ho", 0.9583, 0.2003, 0.9217], ["O", 0.9852, 0.5155, 0.641], ["Si", 0.2647, 0.3635, 0.7682], ["O", 0.5452, 0.1499, 0.8826], ["Ho", 0.8945, 0.4729, 0.7374], ["Si", 0.5157, 0.4817, 0.8837], ["O", 0.4113, 0.8316, 0.7951], ["O", 0.1078, 0.1074, 0.9045], ["O", 0.6744, 0.8444, 0.9633], ["O", 0.6939, 0.3513, 0.6396], ["Si", 0.8291, 0.3513, 0.9506], ["O", 0.6067, 0.7277, 0.7162], ["Si", 0.004, 0.8381, 0.9547], ["Ho", 0.7587, 0.7088, 0.6913], ["O", 0.9717, 0.4899, 0.9648], ["Si", 0.8281, 0.4953, 0.6537], ["O", 0.8851, 0.2138, 0.8691], ["Ho", 0.7146, 0.7562, 0.9268], ["Ho", 0.1752, 0.6788, 0.6756], ["O", 0.5125, 0.521, 0.9628], ["Si", 0.9234, 0.8771, 0.84], ["Si", 0.3471, 0.0196, 0.6549], ["O", 0.4415, 0.4706, 0.8528], ["O", 0.303, 0.5266, 0.7547], ["O", 0.6379, 0.9812, 0.7581], ["O", 0.1619, 0.2481, 0.743], ["O", 0.8615, 0.9845, 0.8442], ["O", 0.8332, 0.5142, 0.6884], ["O", 0.3375, 0.1517, 0.6362], ["O", 0.8828, 0.6917, 0.7304], ["O", 0.1965, 0.869, 0.6407], ["Si", 0.9898, 0.5801, 0.8046], ["O", 0.8938, 0.1658, 0.7338], ["O", 0.4977, 0.0185, 0.9624], ["Si", 0.2243, 0.2575, 0.887], ["O", 0.6373, 0.4338, 0.8229], ["O", 0.8488, 0.6958, 0.9648], ["O", 0.0912, 0.5042, 0.713], ["O", 0.6219, 0.9678, 0.8609], ["Si", 0.7206, 0.1125, 0.7339], ["Si", 0.3151, 0.9853, 0.7101], ["O", 0.8346, 0.2037, 0.9639], ["O", 0.1981, 0.2227, 0.8528], ["O", 0.166, 0.3261, 0.6394], ["O", 0.3293, 0.109, 0.686], ["O", 0.0363, 0.892, 0.8654], ["O", 0.9492, 0.4771, 0.8336], ["O", 0.8641, 0.6143, 0.794], ["O", 0.5857, 0.1547, 0.8279], ["O", 0.9886, 0.9741, 0.7321], ["O", 0.0538, 0.1664, 0.6886], ["Ho", 0.3313, 0.5018, 0.9373], ["O", 0.3908, 0.0338, 0.7403], ["Si", 0.1032, 0.9509, 0.8973], ["Si", 0.2595, 0.542, 0.72], ["Si", 0.0216, 0.1371, 0.7246], ["O", 0.3124, 0.4562, 0.6999], ["O", 0.304, 0.0532, 0.8031], ["O", 0.4891, 0.0221, 0.6387], ["O", 0.6656, 0.482, 0.8872], ["Ho", 0.4439, 0.1288, 0.9295], ["Ho", 0.5353, 0.7406, 0.7617], ["O", 0.6405, 0.8113, 0.6407], ["O", 0.8022, 0.9787, 0.9022], ["O", 0.3866, 0.3235, 0.9017]]}, "structure_after_r2scan": {"lattice_angstrom": [[9.228, 5.328, 0.0], [-9.228, 5.328, 0.0], [0.0, 0.0, 45.346]], "sites_fractional": [["Si", 0.0002, 0.5007, 0.6038], ["Si", 0.1713, 0.8372, 0.604], ["Si", 0.0017, 0.0003, 0.6037], ["Si", 0.1694, 0.3339, 0.6047], ["Si", 0.3346, 0.6675, 0.6068], ["Si", 0.3343, 0.164, 0.6008], ["Si", 0.4987, 0.4954, 0.6068], ["Si", 0.6612, 0.8277, 0.6057], ["Si", 0.5014, 0.0023, 0.6029], ["Si", 0.6691, 0.3318, 0.6034], ["Si", 0.831, 0.6645, 0.6042], ["Si", 0.8387, 0.1604, 0.6067], ["C", 0.1673, 0.6672, 0.5917], ["C", 0.3341, 0.9982, 0.5883], ["C", 0.1674, 0.1662, 0.5896], ["C", 0.3357, 0.502, 0.5916], ["C", 0.4986, 0.8334, 0.591], ["C", 0.5025, 0.3321, 0.5903], ["C", 0.6653, 0.6633, 0.5915], ["C", 0.8323, 0.9954, 0.5909], ["C", 0.673, 0.1662, 0.5916], ["C", 0.8345, 0.5004, 0.5899], ["C", 0.0008, 0.8319, 0.5918], ["C", 0.9998, 0.3326, 0.592], ["Si", 0.1671, 0.6668, 0.5493], ["Si", 0.3331, 0.999, 0.5478], ["Si", 0.1665, 0.1668, 0.5485], ["Si", 0.3343, 0.5009, 0.5497], ["Si", 0.4994, 0.8328, 0.5493], ["Si", 0.5007, 0.3338, 0.5487], ["Si", 0.6659, 0.6658, 0.5495], ["Si", 0.8326, 0.9991, 0.5492], ["Si", 0.6685, 0.1664, 0.5492], ["Si", 0.8334, 0.5001, 0.5485], ["Si", 0.9999, 0.8329, 0.5491], ["Si", 0.9995, 0.3329, 0.5494], ["C", 0.1667, 0.5, 0.535], ["C", 0.3333, 0.8333, 0.535], ["C", 0.1667, 1.0, 0.535], ["C", 0.3333, 0.3333, 0.535], ["C", 0.5, 0.6667, 0.535], ["C", 0.5, 0.1667, 0.535], ["C", 0.6667, 0.5, 0.535], ["C", 0.8333, 0.8333, 0.535], ["C", 0.6667, 1.0, 0.535], ["C", 0.8333, 0.3333, 0.535], ["C", 0.0, 0.6667, 0.535], ["C", 0.0, 0.1667, 0.535], ["Si", 0.1667, 0.5, 0.4933], ["Si", 0.3333, 0.8333, 0.4933], ["Si", 0.1667, 1.0, 0.4933], ["Si", 0.3333, 0.3333, 0.4933], ["Si", 0.5, 0.6667, 0.4933], ["Si", 0.5, 0.1667, 0.4933], ["Si", 0.6667, 0.5, 0.4933], ["Si", 0.8333, 0.8333, 0.4933], ["Si", 0.6667, 1.0, 0.4933], ["Si", 0.8333, 0.3333, 0.4933], ["Si", 0.0, 0.6667, 0.4933], ["Si", 0.0, 0.1667, 0.4933], ["C", 0.1667, 0.6667, 0.4794], ["C", 0.3333, 0.0, 0.4794], ["C", 0.1667, 0.1667, 0.4794], ["C", 0.3333, 0.5, 0.4794], ["C", 0.5, 0.8333, 0.4794], ["C", 0.5, 0.3333, 0.4794], ["C", 0.6667, 0.6667, 0.4794], ["C", 0.8333, 0.0, 0.4794], ["C", 0.6667, 0.1667, 0.4794], ["C", 0.8333, 0.5, 0.4794], ["C", 0.0, 0.8333, 0.4794], ["C", 0.0, 0.3333, 0.4794], ["Si", 0.1667, 0.6667, 0.4377], ["Si", 0.3333, 0.0, 0.4377], ["Si", 0.1667, 0.1667, 0.4377], ["Si", 0.3333, 0.5, 0.4377], ["Si", 0.5, 0.8333, 0.4377], ["Si", 0.5, 0.3333, 0.4377], ["Si", 0.6667, 0.6667, 0.4377], ["Si", 0.8333, 0.0, 0.4377], ["Si", 0.6667, 0.1667, 0.4377], ["Si", 0.8333, 0.5, 0.4377], ["Si", 0.0, 0.8333, 0.4377], ["Si", 0.0, 0.3333, 0.4377], ["C", 1.0, 0.5, 0.424], ["C", 0.1667, 0.8333, 0.424], ["C", 0.0, 0.0, 0.424], ["C", 0.1667, 0.3333, 0.424], ["C", 0.3333, 0.6667, 0.424], ["C", 0.3333, 0.1667, 0.424], ["C", 0.5, 0.5, 0.424], ["C", 0.6667, 0.8333, 0.424], ["C", 0.5, 1.0, 0.424], ["C", 0.6667, 0.3333, 0.424], ["C", 0.8333, 0.6667, 0.424], ["C", 0.8333, 0.1667, 0.424], ["Si", 1.0, 0.5, 0.3822], ["Si", 0.1667, 0.8333, 0.3822], ["Si", 0.0, 0.0, 0.3822], ["Si", 0.1667, 0.3333, 0.3822], ["Si", 0.3333, 0.6667, 0.3822], ["Si", 0.3333, 0.1667, 0.3822], ["Si", 0.5, 0.5, 0.3822], ["Si", 0.6667, 0.8333, 0.3822], ["Si", 0.5, 1.0, 0.3822], ["Si", 0.6667, 0.3333, 0.3822], ["Si", 0.8333, 0.6667, 0.3822], ["Si", 0.8333, 0.1667, 0.3822], ["C", 0.1667, 0.6667, 0.3683], ["C", 0.3333, 0.0, 0.3683], ["C", 0.1667, 0.1667, 0.3683], ["C", 0.3333, 0.5, 0.3683], ["C", 0.5, 0.8333, 0.3683], ["C", 0.5, 0.3333, 0.3683], ["C", 0.6667, 0.6667, 0.3683], ["C", 0.8333, 0.0, 0.3683], ["C", 0.6667, 0.1667, 0.3683], ["C", 0.8333, 0.5, 0.3683], ["C", 0.0, 0.8333, 0.3683], ["C", 0.0, 0.3333, 0.3683], ["H", 0.1667, 0.6667, 0.3447], ["H", 0.3333, 0.0, 0.3447], ["H", 0.1667, 0.1667, 0.3447], ["H", 0.3333, 0.5, 0.3447], ["H", 0.5, 0.8333, 0.3447], ["H", 0.5, 0.3333, 0.3447], ["H", 0.6667, 0.6667, 0.3447], ["H", 0.8333, 0.0, 0.3447], ["H", 0.6667, 0.1667, 0.3447], ["H", 0.8333, 0.5, 0.3447], ["H", 0.0, 0.8333, 0.3447], ["H", 0.0, 0.3333, 0.3447], ["Si", 0.9977, 0.5013, 0.0008], ["Si", 0.1674, 0.8346, 0.0018], ["Si", 0.9997, 0.0019, 0.0017], ["Si", 0.1619, 0.331, 0.9982], ["Si", 0.3321, 0.6661, 0.9981], ["Si", 0.3326, 0.1679, 0.9982], ["Si", 0.5015, 0.5035, 0.9988], ["Si", 0.664, 0.8356, 0.9991], ["Si", 0.4977, 0.0008, 0.9979], ["Si", 0.6641, 0.333, 0.0003], ["Si", 0.8301, 0.6686, 0.0024], ["Si", 0.8321, 0.1708, 0.0011], ["C", 0.1657, 0.6667, 0.0133], ["C", 0.3328, 0.0016, 0.0135], ["C", 0.1661, 0.168, 0.0132], ["C", 0.3311, 0.4982, 0.0126], ["C", 0.4976, 0.8341, 0.0127], ["C", 0.4996, 0.3351, 0.0128], ["C", 0.6653, 0.6694, 0.0141], ["C", 0.8326, 0.0032, 0.0131], ["C", 0.6646, 0.1671, 0.0138], ["C", 0.8306, 0.5012, 0.014], ["C", 0.999, 0.8343, 0.0152], ["C", 0.9998, 0.3355, 0.0141], ["Si", 0.167, 0.6664, 0.0553], ["Si", 0.3336, 0.0005, 0.0551], ["Si", 0.1671, 0.1673, 0.0551], ["Si", 0.3328, 0.4993, 0.0546], ["Si", 0.4992, 0.8333, 0.0546], ["Si", 0.4998, 0.3335, 0.0549], ["Si", 0.6657, 0.6668, 0.0555], ["Si", 0.833, 0.0007, 0.0554], ["Si", 0.6657, 0.1662, 0.0554], ["Si", 0.8324, 0.4998, 0.0558], ["Si", 1.0, 0.8337, 0.0563], ["Si", 0.0006, 0.3338, 0.0555], ["C", 0.1667, 0.5, 0.0693], ["C", 0.3333, 0.8333, 0.0693], ["C", 0.1667, 1.0, 0.0693], ["C", 0.3333, 0.3333, 0.0693], ["C", 0.5, 0.6667, 0.0693], ["C", 0.5, 0.1667, 0.0693], ["C", 0.6667, 0.5, 0.0693], ["C", 0.8333, 0.8333, 0.0693], ["C", 0.6667, 1.0, 0.0693], ["C", 0.8333, 0.3333, 0.0693], ["C", 0.0, 0.6667, 0.0693], ["C", 0.0, 0.1667, 0.0693], ["Si", 0.1667, 0.5, 0.1111], ["Si", 0.3333, 0.8333, 0.1111], ["Si", 0.1667, 1.0, 0.1111], ["Si", 0.3333, 0.3333, 0.1111], ["Si", 0.5, 0.6667, 0.1111], ["Si", 0.5, 0.1667, 0.1111], ["Si", 0.6667, 0.5, 0.1111], ["Si", 0.8333, 0.8333, 0.1111], ["Si", 0.6667, 1.0, 0.1111], ["Si", 0.8333, 0.3333, 0.1111], ["Si", 0.0, 0.6667, 0.1111], ["Si", 0.0, 0.1667, 0.1111], ["C", 0.1667, 0.6667, 0.125], ["C", 0.3333, 0.0, 0.125], ["C", 0.1667, 0.1667, 0.125], ["C", 0.3333, 0.5, 0.125], ["C", 0.5, 0.8333, 0.125], ["C", 0.5, 0.3333, 0.125], ["C", 0.6667, 0.6667, 0.125], ["C", 0.8333, 0.0, 0.125], ["C", 0.6667, 0.1667, 0.125], ["C", 0.8333, 0.5, 0.125], ["C", 0.0, 0.8333, 0.125], ["C", 0.0, 0.3333, 0.125], ["Si", 0.1667, 0.6667, 0.1666], ["Si", 0.3333, 0.0, 0.1666], ["Si", 0.1667, 0.1667, 0.1666], ["Si", 0.3333, 0.5, 0.1666], ["Si", 0.5, 0.8333, 0.1666], ["Si", 0.5, 0.3333, 0.1666], ["Si", 0.6667, 0.6667, 0.1666], ["Si", 0.8333, 0.0, 0.1666], ["Si", 0.6667, 0.1667, 0.1666], ["Si", 0.8333, 0.5, 0.1666], ["Si", 0.0, 0.8333, 0.1666], ["Si", 0.0, 0.3333, 0.1666], ["C", 1.0, 0.5, 0.1803], ["C", 0.1667, 0.8333, 0.1803], ["C", 0.0, 0.0, 0.1803], ["C", 0.1667, 0.3333, 0.1803], ["C", 0.3333, 0.6667, 0.1803], ["C", 0.3333, 0.1667, 0.1803], ["C", 0.5, 0.5, 0.1803], ["C", 0.6667, 0.8333, 0.1803], ["C", 0.5, 1.0, 0.1803], ["C", 0.6667, 0.3333, 0.1803], ["C", 0.8333, 0.6667, 0.1803], ["C", 0.8333, 0.1667, 0.1803], ["Si", 1.0, 0.5, 0.2221], ["Si", 0.1667, 0.8333, 0.2221], ["Si", 0.0, 0.0, 0.2221], ["Si", 0.1667, 0.3333, 0.2221], ["Si", 0.3333, 0.6667, 0.2221], ["Si", 0.3333, 0.1667, 0.2221], ["Si", 0.5, 0.5, 0.2221], ["Si", 0.6667, 0.8333, 0.2221], ["Si", 0.5, 1.0, 0.2221], ["Si", 0.6667, 0.3333, 0.2221], ["Si", 0.8333, 0.6667, 0.2221], ["Si", 0.8333, 0.1667, 0.2221], ["C", 0.1667, 0.6667, 0.236], ["C", 0.3333, 0.0, 0.236], ["C", 0.1667, 0.1667, 0.236], ["C", 0.3333, 0.5, 0.236], ["C", 0.5, 0.8333, 0.236], ["C", 0.5, 0.3333, 0.236], ["C", 0.6667, 0.6667, 0.236], ["C", 0.8333, 0.0, 0.236], ["C", 0.6667, 0.1667, 0.236], ["C", 0.8333, 0.5, 0.236], ["C", 0.0, 0.8333, 0.236], ["C", 0.0, 0.3333, 0.236], ["H", 0.1667, 0.6667, 0.2596], ["H", 0.3333, 0.0, 0.2596], ["H", 0.1667, 0.1667, 0.2596], ["H", 0.3333, 0.5, 0.2596], ["H", 0.5, 0.8333, 0.2596], ["H", 0.5, 0.3333, 0.2596], ["H", 0.6667, 0.6667, 0.2596], ["H", 0.8333, 0.0, 0.2596], ["H", 0.6667, 0.1667, 0.2596], ["H", 0.8333, 0.5, 0.2596], ["H", 0.0, 0.8333, 0.2596], ["H", 0.0, 0.3333, 0.2596], ["O", 0.3667, 0.9049, 0.6825], ["Ho", 0.7376, 0.3346, 0.8605], ["O", 0.998, 0.9803, 0.9648], ["O", 0.682, 0.3321, 0.9628], ["O", 0.1424, 0.7413, 0.8134], ["O", 0.3241, 0.6744, 0.6428], ["Si", 0.5252, 0.0211, 0.8563], ["O", 0.1906, 0.3274, 0.8009], ["O", 0.2586, 0.9634, 0.9068], ["O", 0.8486, 0.3235, 0.9161], ["Ho", 0.3882, 0.289, 0.8195], ["O", 0.1473, 0.8474, 0.7102], ["O", 0.8271, 0.6411, 0.6416], ["Si", 0.3101, 0.7546, 0.8244], ["O", 0.1692, 0.3572, 0.8971], ["O", 0.1475, 0.3207, 0.9617], ["O", 0.0198, 0.9114, 0.811], ["O", 0.6419, 0.6447, 0.791], ["O", 0.4083, 0.3481, 0.774], ["Si", 0.155, 0.8995, 0.7992], ["Si", 0.9256, 0.0604, 0.663], ["O", 0.3659, 0.8827, 0.8492], ["Si", 0.7213, 0.5816, 0.8111], ["Si", 0.0331, 0.8353, 0.7362], ["Ho", 0.3119, 0.309, 0.6684], ["O", 0.8556, 0.1416, 0.6432], ["O", 0.3471, 0.7012, 0.7105], ["Ho", 0.1131, 0.3722, 0.8416], ["O", 0.9734, 0.8235, 0.9197], ["O", 0.1438, 0.8298, 0.9653], ["O", 0.2579, 0.5971, 0.8361], ["O", 0.5264, 0.5958, 0.9046], ["O", 0.005, 0.0046, 0.6399], ["Si", 0.7939, 0.0208, 0.8708], ["O", 0.7174, 0.2358, 0.7496], ["O", 0.0319, 0.509, 0.7748], ["O", 0.8157, 0.924, 0.6828], ["O", 0.323, 0.653, 0.9626], ["Ho", 0.5568, 0.8451, 0.6822], ["O", 0.8011, 0.6894, 0.8397], ["O", 0.6536, 0.0513, 0.7028], ["O", 0.4898, 0.4729, 0.6422], ["O", 0.3375, 0.1727, 0.9628], ["O", 0.1205, 0.8513, 0.7656], ["Ho", 0.516, 0.0543, 0.7817], ["Ho", 0.9646, 0.1913, 0.9232], ["O", 0.9854, 0.5147, 0.6415], ["Si", 0.2633, 0.3534, 0.7684], ["O", 0.5469, 0.1333, 0.8826], ["Ho", 0.8938, 0.4603, 0.7369], ["Si", 0.5219, 0.4663, 0.884], ["O", 0.4146, 0.8148, 0.7957], ["O", 0.11, 0.0959, 0.9039], ["O", 0.6719, 0.8406, 0.9637], ["O", 0.6939, 0.3488, 0.6398], ["Si", 0.8319, 0.3439, 0.9502], ["O", 0.6091, 0.7153, 0.7171], ["Si", 0.0038, 0.8351, 0.9549], ["Ho", 0.7691, 0.7066, 0.6932], ["O", 0.9715, 0.4843, 0.9646], ["Si", 0.8272, 0.4926, 0.6539], ["O", 0.8875, 0.1973, 0.8689], ["Ho", 0.7144, 0.7487, 0.9289], ["Ho", 0.1803, 0.6738, 0.6752], ["O", 0.5131, 0.5187, 0.963], ["Si", 0.9278, 0.8565, 0.8413], ["Si", 0.348, 0.0142, 0.6552], ["O", 0.4497, 0.4584, 0.853], ["O", 0.3016, 0.5167, 0.7549], ["O", 0.6386, 0.9641, 0.7587], ["O", 0.162, 0.2342, 0.7438], ["O", 0.8611, 0.9584, 0.8471], ["O", 0.8292, 0.5077, 0.6888], ["O", 0.3341, 0.1454, 0.6368], ["O", 0.8898, 0.6819, 0.7316], ["O", 0.1971, 0.8628, 0.6412], ["Si", 0.9922, 0.5633, 0.8039], ["O", 0.8945, 0.1484, 0.7347], ["O", 0.4978, 0.0138, 0.9626], ["Si", 0.2274, 0.2471, 0.887], ["O", 0.6373, 0.4134, 0.8223], ["O", 0.8477, 0.6935, 0.965], ["O", 0.0905, 0.4977, 0.713], ["O", 0.6241, 0.9477, 0.8632], ["Si", 0.7222, 0.0971, 0.7347], ["Si", 0.323, 0.9772, 0.7104], ["O", 0.8379, 0.1978, 0.964], ["O", 0.2024, 0.2139, 0.8527], ["O", 0.1669, 0.3232, 0.6398], ["O", 0.3332, 0.1012, 0.6868], ["O", 0.0459, 0.8747, 0.8658], ["O", 0.9515, 0.4582, 0.8325], ["O", 0.8655, 0.5962, 0.7935], ["O", 0.5958, 0.1326, 0.8283], ["O", 0.9942, 0.9617, 0.7312], ["O", 0.0528, 0.1581, 0.6886], ["Ho", 0.334, 0.4965, 0.9371], ["O", 0.3968, 0.0218, 0.741], ["Si", 0.1068, 0.9393, 0.8979], ["Si", 0.2576, 0.5319, 0.72], ["Si", 0.0241, 0.1252, 0.7244], ["O", 0.3078, 0.4414, 0.7009], ["O", 0.3098, 0.0399, 0.8042], ["O", 0.4904, 0.0219, 0.6387], ["O", 0.6659, 0.4555, 0.8868], ["Ho", 0.4473, 0.1225, 0.9297], ["Ho", 0.5383, 0.7244, 0.7625], ["O", 0.6408, 0.8135, 0.6406], ["O", 0.8077, 0.9714, 0.9045], ["O", 0.3888, 0.31, 0.9017]]}, "definitions": "The barrier for holes is the channel's valence edge less the insulator's, and that for electrons is the insulator's conduction edge less the channel's. By our own rule, the glass's valence edge passes over one filled level for every 20 anions, which in oxides usually puts it 0.2 to 0.7 eV under the highest, and with nitrogen can put it further. Its conduction edge passes over up to as many empty levels that are spread over fewer than ten atoms.", "run_times": ["r²SCAN and HSE06 on the channel's crystal in our DFT code (8 atoms): 8 s on 16 vCPUs (Intel Xeon).", "melt, quench and vibrations of the glass with PET-MAD, 6 runs (112 atoms): 2,403 to 2,603 s each on 4 vCPUs (AMD EPYC).", "r²SCAN relaxation of the glass in our DFT code, 6 runs (112 atoms): 119 to 552 s each on 16 vCPUs (AMD EPYC, Intel Xeon).", "levels of the glass in our DFT code, once with HSE06 and twice with dielectric-dependent PBE0, 6 runs (112 atoms): 223 to 451 s each on 16 vCPUs (AMD EPYC, Intel Xeon).", "melt and quench of the insulator on the channel with PET-MAD, 10 runs (278 atoms): 1,169 to 2,249 s each on 16 vCPUs (AMD EPYC).", "r²SCAN relaxation of the stack in our DFT code, 10 runs (374 atoms): 228 to 746 s each on 16 vCPUs (Intel Xeon)."]}